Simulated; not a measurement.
{"formula": "RbCdRhBr6", "space_group": "P312", "property": "relaxed structure and formation energy", "method": {"name": "r²SCAN+rVV10", "program": "dft"}, "notes": ["A learned potential took the relaxation's first steps, and DFT finished it. No distortion of lower symmetry was looked for, except any that an order of spins or orbitals brings, so the crystal may be unstable against one.", "The hull is built from a list of measured and predicted phases of these elements, in the same method. Most of those were relaxed by a learned potential and then loosely by DFT, which in a few left the potential's cell as it was.", "In our tests the cohesive energies of 22 transition metals missed by 0.4 eV per atom on average, and a compound carries its elements' errors in proportion.", "The formation energy is relative to bcc Rb, hcp Cd, fcc Rh and solid Br₂.", "Our list of phases has no other structure of this formula, so none was compared.", "In our tests on compounds of Rh, Ir, Pd, Pt or Au with oxygen or a halogen, the gap in r²SCAN+rVV10 was typically 30 to 50% narrower than HSE06's, which may itself be too wide."], "structure": {"cell": {"a": 6.809, "c": 7.494}, "sites": [["Rb", "1a", 0, 0, 0], ["Cd", "1d", "1/3", "2/3", 0.5], ["Rh", "1f", "2/3", "1/3", 0.5], ["Br", "6l", 0.3775, 0.0302, 0.6954]], "relaxed_in": "r²SCAN+rVV10", "before_relaxation": {"source": "a calculated one from the Alexandria database", "space_group": "P312", "cell": {"a": 6.973, "c": 7.628}, "sites": [["Rb", "1a", 0, 0, 0], ["Cd", "1d", "1/3", "2/3", 0.5], ["Rh", "1f", "2/3", "1/3", 0.5], ["Br", "6l", 0.383, 0.032, 0.6929]]}}, "values": {"formation_energy_eV_per_atom": -1.003, "energy_above_hull_meV_per_atom": 60, "cohesive_energy_eV_per_atom": 2.88, "band_gap_eV": 2.0, "gap_is_direct": false, "least_direct_gap_eV": 2.05, "density_g_per_cm3": 4.31, "volume_Å3_per_atom": 33.44, "magnetic_order": "none", "dimensions_of_bonding": 3, "is_polar": false, "nearest_neighbours_Å": {"Rh–Br": 2.49, "Cd–Br": 2.76, "Rb–Br": 3.37}, "neighbours": {"Rb": "6 Br at 3.37 Å [RbBr₆ octahedron, angles 79 to 105°]", "Cd": "6 Br at 2.76 Å [CdBr₆ octahedron, angles 78 to 94°]", "Rh": "6 Br at 2.49 Å [RhBr₆ octahedron]", "Br": "1 Rh at 2.49 Å, 1 Cd at 2.76 Å (Rh–Br–Cd 97°) and 1 Rb at 3.37 Å"}, "shortest_distances_of_other_pairs_Å": {"Cd–Rh": 3.93}, "lowest_mixture_of_other_formulas": [{"formula": "RbCdBr3", "space_group": "Pnma", "share_of_atoms": 0.556, "formation_energy_eV_per_atom": -1.463, "structure_is_from": "the Materials Project"}, {"formula": "RhBr3", "space_group": "C2/m", "share_of_atoms": 0.444, "formation_energy_eV_per_atom": -0.563, "structure_is_from": "the Materials Project"}], "energy_above_that_mixture_meV_per_atom": 60}, "notes_on_the_results": {"notes": ["Through its 6 Br, Cd shares edges with 3 Rh. Through its 6 Br, Rh shares edges with 3 Cd. That count leaves out Rb.", "No moments survive from a start with parallel spins.", "The band gap is indirect, from M to a point near k = (0.67, −0.33, 0.25). The least direct gap lies at L. Here k is in the reciprocal axes of the conventional cell."], "on_the_method": {"known_error": "On compounds with a large volume per atom in our tests, it missed measured formation enthalpies by 0.06 eV per atom and volumes by 1.7% on average. Its competing phases and elements may have used any of our builds. Put on one zero, their energies agreed within 0.13 meV per atom in nine of ten, but about one magnetic run in fifty ended in another state."}}, "run_times": {"relaxation_and_ground_state": ["The learned potential PET-MAD, first guess at the structure, which DFT may not use (9 atoms): 18 s on 4 vCPUs (AMD EPYC).", "r²SCAN+rVV10 single point, 2 runs (9 atoms): 17 s (150 k-points) and 26 s (48 k-points, spin-polarised) on 4 vCPUs (Intel Xeon).", "r²SCAN+rVV10 relaxation (9 atoms, 48 k-points, 6 steps): 48 s on 4 vCPUs (Intel Xeon).", "r²SCAN+rVV10 single point with band energies, 2 runs (9 atoms, 48 k-points): 17 s (bands at 35 k-points) and 22 s (bands at 28 k-points) on 4 vCPUs (Intel Xeon).", "Together these used 9.9 vCPU-minutes."]}}